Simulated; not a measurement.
{"formula": "Ca2Ga2O5", "space_group": "Ima2", "property": "a calculation that gave no result", "of": {"calculation": "a search for hops in a learned potential", "settings": {"ion": "Ca", "by": "interstitial"}}, "method": {"name": "a search for hops in a learned potential, for the crystal as relaxed in r²SCAN", "program": "UPET 0.3.1, and the DFT code"}, "notes": ["The remaining notes are on the crystal's structure and ground state.", "The gap in r²SCAN is typically 20 to 30% too narrow, by our tests."], "structure": {"cell": {"a": 14.58, "b": 5.571, "c": 5.352}, "sites": [["Ca", "8c", 0.1071, 0.0276, 0], ["Ga", "4a", 0, 0, 0.4883], ["Ga", "4b", 0.25, 0.5707, 0.0353], ["O", "4b", 0.25, 0.6237, 0.3853], ["O", "8c", 0.0142, 0.7457, 0.24], ["O", "8c", 0.1411, 0.0701, 0.4578]], "relaxed_in": "r²SCAN", "starting_structure": "a calculated one from the Materials Project"}, "ground_state": {"method": "r²SCAN", "program": "dft", "energy_above_hull_meV_per_atom": 9, "magnetic_order": "none"}, "notes_on_the_results": {"notes": ["No barrier is given for interstitial Ca, since the search in the learned potential failed to reach the saddle of a hop that may decide the barrier, and a second search, in PET-OMat, gave no sound path either. So DFT had no sound path to calculate. The search ran in the learned potential PET-MAD, in a supercell of 72 atoms that repeats every 7.7 Å, with the crystal's lattice held. The interstitial and its saddles were then relaxed again in a cell of 288 atoms (15.4 Å), whose energies are given. The potential has no notion of charge. The interstitial is at (0.25, 0.19, 0.18), with 6 O at 2.23 to 2.59 Å and 2 Ga at 2.51 to 2.63 Å. Energies are counted from the interstitial's lowest form. The lowest hops are one of 2.75 Å in the bc plane, with its saddle at 1.48 eV; one in which 2 atoms move together, by 4.84 and 2.48 Å, at 1.87 eV (2.63 in the smaller cell); one in which 2 atoms move together, by 5.18 and 2.48 Å, at 1.88 eV (2.31 in the smaller cell). Of 5 candidate hops, 4 were followed to a saddle, and 1 of those proved to be several hops in a row. As the potential relaxes them, without DFT, the hops that it followed to a saddle cross the crystal along c at 1.48 eV, which is at best an upper limit. That figure doesn't count as a value. Halfway along, and roughly relaxed by the potential in the smaller cell, one hop whose saddle wasn't reached lies at 1.37 eV. The search broke down there, so that is no result. Its band had its highest image at 9.06 eV when given up, which is no result either. The search was then repeated with PET-OMat as the potential. As the potential relaxes them, without DFT, the hops that it followed to a saddle cross the crystal along c at 0.23 eV, which fails a check and may be far off. That figure doesn't count as a value. Halfway along, and roughly relaxed by the potential in the smaller cell, one hop whose saddle wasn't reached lies at 0.21 eV. The search broke down there, so that is no result. Its band had its highest image at 26.69 eV when given up, which is no result either. Every barrier, place, length and energy here, but the perfect crystal's, comes from structures that the learned potential relaxed and DFT didn't. Fixed settings of the search for hops, unless a run says otherwise: BFGS relaxes the defect's forms to 0.015 eV/Å or for 150 steps, whichever comes first. Each hop is first relaxed halfway along, in up to 5 of the roomiest ways past the atoms in between. Only hops that may bear on a barrier, and a few more, get a band, by one of those ways. Another way gets one only if its middle lies below that band's top, so a lower way can be missed. A band starts with 5 to 9 images between its ends, and has springs of 1 eV/Å² and the improved tangent. FIRE moves it to 0.3 eV/Å or for 25 steps, and then, with its top image climbing and looser limits for the others, to 0.04 eV/Å or for 80 steps. A band that passes a resting place is split there. A top image that hasn't settled is then moved on its own, by BFGS. A hop is given up if its ends relax to other places, if over 0.12 eV/Å is left on its top image, or if an atom jumps over 2.2 Å between images. In a larger cell BFGS relaxes each form and saddle to 0.01 eV/Å or for 110 steps, with a saddle kept from moving along its band. Any band still running 120 minutes into the search is stopped, and so is any relaxation at 180 minutes. Within one search, any second potential only recalculates the energies, with no atom moved, and its figures aren't given here."]}, "run_times": {"this_calculation": ["The learned potential PET-MAD, relaxations and nudged elastic bands for an interstitial's hops, then single points of the smaller cell in PET-OMat (73 atoms, at least 4 paths, minima and saddles relaxed again with 289 atoms): 27 min on 16 vCPUs (AMD EPYC).", "The learned potential PET-OMat, relaxations and nudged elastic bands for an interstitial's hops, then single points of the smaller cell in PET-MAD (73 atoms, at least 1 path, minima and saddles relaxed again with 289 atoms): 28 min on 16 vCPUs (AMD EPYC).", "Together these used 15 vCPU-hours."]}}